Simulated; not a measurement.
{"formula": "Cu2MgO4", "space_group": "I4_1/a", "property": "point defect", "of": {"defect": "Cl on O's site"}, "method": {"name": "HSE06 supercell at one k-point, with the atoms held where r²SCAN left them after a search in PBEsol, and corrected for its size", "program": "VASP 6.6.1, with our DFT code for the band gap and the permittivities, and pydefect 0.10.1 for the correction"}, "notes": ["Charges from +1 to −1 were calculated, in a supercell of 84 atoms whose images lie 9.7 Å apart. There, at one mean-value k-point, away from Γ, VASP relaxed ten defect structures with PBEsol, and then, with r²SCAN, the best at each charge that the defect held. A relaxation stops, often at its first step in the second functional, once it is predicted to gain under 4 meV more in the first or 8 meV in the second, and that gain is counted. One that runs out of steps may have up to 50 meV left. The size correction (after Kumagai and Oba) uses a static permittivity of 11 to 24 by axis.", "Only the nearest neighbours are listed, so longer bonds may be left out.", "The remaining notes are on the crystal's structure and ground state.", "In our tests on oxides and fluorides of Cu or Ag that is beyond divalent, the gap in r²SCAN was typically 45 to 65% narrower than HSE06's, which may itself be too wide."], "caution": "Some of these results are doubtful; see the notes after them.", "structure": {"origin_choice": 2, "cell": {"a": 5.368, "c": 9.313}, "sites": [["Cu", "8c", 0, 0, 0], ["Mg", "4b", 0, 0.25, 0.625], ["O", "16f", 0.1569, 0.0468, 0.8272]], "relaxed_in": "r²SCAN", "starting_structure": "a calculated one from the Alexandria database"}, "values": {"host_band_gap_eV": 2.12, "stable_charges": [1, 0], "transition_levels": [{"charges": "+1/0", "above_valence_band_eV": 1.65, "below_conduction_band_eV": 0.47}]}, "ground_state": {"method": "r²SCAN", "program": "our DFT code", "energy_above_hull_meV_per_atom": 12, "magnetic_order": "none"}, "notes_on_the_results": {"notes": ["VASP then ran HSE06 on two of the defect's structures and on the perfect cell, with the atoms held. Those are the states that were stable in r²SCAN or might become so, and the hybrid hasn't tested any other charge. The valence-band top is the perfect cell's highest level, moved by r²SCAN's step from its k-point to the true top, and the gap of 2.1 eV is HSE06's by our DFT code.", "As the Fermi level rises through the gap, the defect's charge goes from +1 to 0. (+1/0) lies 1.65 eV above the valence-band top and 0.47 eV below the conduction-band bottom. No negative state was found to be stable in the gap.", "Counting from the valence-band top, the study from r²SCAN's energies, in the same gap, has (+1/0) shallow, about 0.12 eV from the conduction-band bottom by a hydrogen-like model.", "At a charge of +1, it has 2 Cu at 2.12 Å, 2 Mg at 2.47 to 2.54 Å and 1 O at 2.56 Å, where O had 2 Cu at 1.83 Å, 2 Mg at 2.19 to 2.33 Å and 1 O at 2.46 Å. At a charge of 0, with one unpaired electron and 49% of the atoms' spin on one Cu, it has 2 Cu at 2.10 Å, 2 Mg at 2.47 to 2.54 Å and 1 O at 2.54 Å, where O had 2 Cu at 1.83 Å, 2 Mg at 2.19 to 2.33 Å and 1 O at 2.46 Å.", "At a charge of 0, HSE06 leaves a force of 1.2 eV/Å, net of any in the perfect cell, on an atom, so that state might gain up to some tenths of an eV by relaxing.", "At a charge of −1 the extra electrons spread widely from each of the search's usual starting structures that settled in PBEsol, whose conduction band lies too low. So four distorted starting structures were relaxed again at a k-point where that band lies 0.20 eV higher. None gave a settled structure with those electrons localised in the gap. A DX centre isn't ruled out."], "on_the_method": {"known_error": "Twenty donors' levels were 0.13 eV from measured ones on average, but the eight deeper than 0.1 eV were 0.3 off and the worst 1.2."}}, "run_times": {"this_property": ["Our DFT code, r²SCAN single point (14 atoms, 75 k-points): 3 s on 4 vCPUs (AMD EPYC).", "Our DFT code, HSE06 single point with band energies (14 atoms, 5×5×5 k-mesh, bands at 1 k-point): 47 s on 16 vCPUs (Intel Xeon).", "Our DFT code, r²SCAN single point with band energies (14 atoms, 128 k-points, bands at 4 k-points): 4 s on 4 vCPUs (AMD EPYC).", "Our DFT code, r²SCAN DFPT Γ-point phonons, permittivity and Born charges with their ground state (14 atoms, 6×6×6 k-mesh, further k-points of its own for the field's response): 47 s on 16 vCPUs (AMD EPYC).", "pydefect, finite-size charge corrections, 10 runs: 1 to 2 s each on 4 vCPUs, summing to 19 s.", "Its runs, timed or not, include those on the perfect crystal, and the semilocal search for the defect's structures."]}}